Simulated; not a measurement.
{"step": "H2O* + Cl* → HCl* + OH*", "face": "γ-TiAl(110)", "about": "Part of a network of reactions for the thermal atomic layer deposition of TiAl on itself. The slab was cut from the crystal at rev-vdW-DF2's lattice (a = 2.808, c = 4.064 Å), and is 8.4 Å thick, with its lowest 57% of atoms held and Al outermost. Its indices are those of the usual four-atom cell, whose a is √2 times that one. In rev-vdW-DF2 it had the lowest surface energy, by only 1 to 3%, of 8 endings of 5 low-index faces that aren't polar, each in its smallest cell, at chemical potentials midway between those of the film's equilibria with its two neighbouring solids. In rev-vdW-DF2's tests of this slab with Cl, CO and an adatom, a finer k-mesh than the energies' moved an energy of adsorption by up to 0.02 eV (1.3%), a wider cell (where the site was the same) by 0.02 eV (1.4%), and more held layers by 0.09 eV (6.0%), where the percentages are of those energies' mean size. The film is taken to be this form of the crystal, though it may grow in another, or be amorphous. The clean slab has no moment in rev-vdW-DF2, but r²SCAN+rVV10 has a magnetic state that is 5 meV an atom lower, which isn't used.", "method": "Plane-wave PAW DFT in our DFT code. rev-vdW-DF2 made the structures and vibrations, from starts that learned potentials proposed, and r²SCAN+rVV10, optB88-vdW and RPBE are single points on those structures. optB88-vdW is close kin to rev-vdW-DF2, so their agreement shows little, and RPBE has no dispersion, so it binds large fragments too weakly. A star marks what is adsorbed. Each fragment is alone in its cell on a clean face, where a film that grows is crowded and rough. Energies are electronic, with no zero-point energy unless they say so. The slab is Al48Ti36, with its lowest 48 atoms held, in a cell of 1.37 nm² by 25 Å, with a dipole correction. Its k-mesh is 2×2 shifted for structures and 3×3 for energies, which are extrapolated from a Gaussian smearing of 0.2 eV. Each energy had a search for lower electronic states. rev-vdW-DF2's also tested for a magnet, and the other methods have spin only where it found one. Wavenumbers are with the slab held still, so by the reduced mass the stretch of a bond to one of its atoms is too low, by up to about half where that atom is much the lighter. Reactants and products are each at their lowest found, and apart, from runs that aren't among those timed here. Atoms count as bonded within 1.22 times the sum of their covalent radii plus 0.1 Å, and hollows of different stacking aren't told apart.", "search": "The learned potential PET-MAD began 18 scans and 40 guesses with the bonds half made, and refined the lowest, which it also tried at 24 other places. Another learned potential climbed from 32 copies of the lowest tops. DFT tried 3 of the lowest paths, and a lower one may exist. Moves between sites and conformers are taken to be faster than the step. One calculator jumped between all these structures, which is the likely cause of any warning on its trajectory's energy.", "known_errors": ["Against 15 barriers of small molecules on Ru, Rh, Ir and NiAl, derived from measurements (three are those of functionals that match molecular beams, one of them RPBE), the mean absolute error was 0.41 eV (46% of the mean size) in rev-vdW-DF2, 0.50 (55%) in r²SCAN+rVV10, 0.35 (39%) in optB88-vdW and 0.16 (18%) in RPBE. On average rev-vdW-DF2 put the 7 from the gas 0.56 eV (77%) too low, the 5 splittings on the surface 0.29 eV (31%) too low and the 3 recombinations 0.28 eV (22%) too high. In rev-vdW-DF2, 29 differences between them of over 0.2 eV (0.87 on average) were 58% off, and 86% had the right sign. So rev-vdW-DF2 missed our pass mark (0.2 eV and 25%, with differences under 50% off and 85% right in sign). RPBE met it. Trends between faces are barely tested. No measured case had a halogen, a precursor or a large ligand, or was on Mo or a silicide.", "A random 162 steps were searched again on PET-MAD alone, about three times as hard and from another seed. In rev-vdW-DF2 its top was over 0.1 eV lower (about 14% of a typical barrier) in 24, and that much higher in 11. Only 10 of the lower ones were converged saddles that lead to the products, and those were at most 0.5 eV lower.", "As a test of the program alone, VASP made r²SCAN+rVV10 single points on the same structures for 1099 steps of smaller fragments without spin. Its barriers differed from our DFT code's by a mean 0.004 eV (0.6% of their mean size), and by at most 0.03."], "outcome": "The top is a saddle that was converged on DFT's forces, with a negative curvature along its mode. DFT relaxations from its two sides gave the structures before and after it. Those could stop at 0.05 eV/Å, so either may be a shelf and no true minimum.", "top_above_the_reactants_eV": {"rev-vdW-DF2": 0.5, "r²SCAN+rVV10": 0.63, "optB88-vdW": 0.49, "RPBE": 0.6, "range": "0.14 eV, 25% of their mean size (0.14 eV without RPBE)"}, "reaction_energy_eV": {"rev-vdW-DF2": 0.36, "r²SCAN+rVV10": 0.43, "optB88-vdW": 0.33, "RPBE": 0.41, "range": "0.10 eV, 26% of their mean size (0.10 eV without RPBE)", "signs": "agree"}, "rates": {"about": "By transition-state theory, at kT/h over the highest in free energy of the top and the two sides, with no tunnelling, diffusion or count of equivalent paths. Where two fragments meet, a constant is per site, and is to be multiplied by both coverages. The adsorbate's atoms vibrate harmonically on a rigid slab, with imaginary modes and those under 50 cm⁻¹ raised to that, which understates the entropy of what is loosely bound.", "°C": [200, 300, 400], "forward": {"rev-vdW-DF2_zero_point_change_to_the_top_eV": -0.12, "rev-vdW-DF2_prefactor_over_the_top_at_300_°C_per_s": "2.9e+11", "log10_rate_constant_per_s": {"rev-vdW-DF2": [7.4, 8.1, 8.5], "r²SCAN+rVV10": [6.1, 7.0, 7.6], "optB88-vdW": [7.5, 8.1, 8.6], "RPBE": [6.3, 7.2, 7.8], "range": [1.4, 1.1, 1.0], "range_without_RPBE": [1.4, 1.1, 1.0]}}, "backward": {"rev-vdW-DF2_zero_point_change_to_the_top_eV": -0.01, "rev-vdW-DF2_prefactor_over_the_top_at_300_°C_per_s": "5.0e+11", "log10_rate_constant_per_s": {"rev-vdW-DF2": [10.3, 10.5, 10.6], "r²SCAN+rVV10": [9.7, 10.0, 10.2], "optB88-vdW": [10.0, 10.3, 10.5], "RPBE": [9.8, 10.1, 10.3], "range": [0.6, 0.5, 0.4], "range_without_RPBE": [0.6, 0.5, 0.4]}}}, "in_rev-vdW-DF2": {"apart": {"H2O*": "O to 1 Al", "Cl*": "Cl to 2 Al", "HCl*": "no bond to the slab", "OH*": "O to 2 Al"}, "along_the_path": {"before": {"eV_against_the_top_on_the_structures_mesh": -0.82, "parting_O1–H2_Å": 1.01, "forming_H2–Cl4_Å": 2.06, "bonded": "O to 1 Al; Cl to 1 Al"}, "top": {"eV_against_the_top_on_the_structures_mesh": 0.0, "parting_O1–H2_Å": 1.41, "forming_H2–Cl4_Å": 1.45, "bonded": "O to 2 Al; Cl to 1 Al"}, "after": {"eV_against_the_top_on_the_structures_mesh": -0.15, "parting_O1–H2_Å": 1.94, "forming_H2–Cl4_Å": 1.31, "bonded": "O to 2 Al"}}, "at_the_top": {"bonds_to_the_slab_Å": {"O1–Al(s)": [1.98, 2.2], "Cl4–Al(s)": [2.72]}, "own_bonds_Å": {"O1–H3": 0.98, "H2–Cl4": 1.45}, "bader_charge_e": -0.98, "bader_charges_e": {"O1": -1.41, "H2": 0.46, "H3": 0.56, "Cl4": -0.59}, "work_function_eV": {"clean": 4.29, "with_it": 4.22}, "largest_move_of_a_slab_atom_Å": 0.17, "wavenumbers_cm-1": "275i 48 99 103 172 308 612 692 893 1047 1119 3546", "structure_Å": "O1 0.00 0.00 1.54; H2 -1.27 0.30 2.09; H3 0.67 0.01 2.25; Cl4 -2.57 0.70 2.59; Al(s) 0.30 -1.58 0.04; Al(s) 0.32 1.25 0.04; Al(s) -3.56 1.20 0.11"}}, "notes_on_the_results": {"doubts": ["The minimum just before the top, with the reactants side by side, lies 0.32 eV below them apart, so the barrier from there is that much higher."]}, "run_times": ["a search for a fragment's poses with the learned potential PET-MAD (87 atoms): 111 s on 16 vCPUs (AMD EPYC).", "a search for a step's saddles with the learned potential PET-MAD (88 atoms): 1,762 s on 16 vCPUs (AMD EPYC).", "rev-vdW-DF2 search for a saddle and its ends in our DFT code, with the learned potential PET-MAD choosing the steps, 2 runs (88 atoms): 690 to 695 s each on 16 vCPUs (Intel Xeon).", "rev-vdW-DF2 relaxation of a slab in our DFT code (84 atoms): 24 s on 16 vCPUs (AMD EPYC).", "rev-vdW-DF2 single point on a slab in our DFT code, with a search for lower electronic states, 3 runs (84 to 88 atoms): 22 to 430 s each on 16 vCPUs (AMD EPYC, Intel Xeon).", "r²SCAN+rVV10 single point on a slab in our DFT code, with a search for lower electronic states, 2 runs (84 to 88 atoms): 85 to 207 s each on 16 vCPUs (AMD EPYC, Intel Xeon).", "optB88-vdW single point on a slab in our DFT code, with a search for lower electronic states, 2 runs (84 to 88 atoms): 35 to 69 s each on 16 vCPUs (AMD EPYC, Intel Xeon).", "RPBE single point on a slab in our DFT code, with a search for lower electronic states, 2 runs (84 to 88 atoms): 26 to 35 s each on 16 vCPUs (AMD EPYC).", "searches for saddles and their ends with a learned potential, and not DFT (88 atoms): 25 s on one shared H100.", "rev-vdW-DF2 force constants of an adsorbate by finite differences in our DFT code (88 atoms): 332 s on 16 vCPUs (AMD EPYC)."]}